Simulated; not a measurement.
{"reaction": "[Ge(C₂H₃O₂)(C₂H₄O₂)(OH)₃] ⇌ [Ge(C₂H₃O₂)₂(OH)₃]⁻ + H⁺", "what": "Loss of a proton from Ge(IV) with 2 × acetate, at a net charge of 0", "ligand": {"name": "acetate", "as_a_neutral_molecule": "C₂H₄O₂", "SMILES_without_its_movable_protons,_and_with_its_donors_numbered": "[O-:1]C(C)=[O:2]"}, "about": "An equilibrium in water at 25 °C and infinite dilution, of the sort that decides what wet etches, cleans and polishes dissolve and keep in solution. A complex here has one central atom, and is given in its lowest form found, with whatever number of bound waters that has. Ions and ligands are crossed to fill series, so many of these species would really precipitate, polymerise or react further, or form too slowly to be seen, and none of that is considered.", "series": ["Loss of a proton from M(IV) with 2 × acetate, at a net charge of 0", "Loss of a proton from Ge(IV) with 2 × L, at a net charge of 0", "Loss of a proton from Ge(IV) with n × acetate, at a net charge of 0", "Loss of a proton from Ge(IV) with 2 × acetate, at a net charge of q"], "method": {"solvent": "There are two models of the water, both inside a continuum. The fuller one gives each solute 12 explicit outer waters, beyond any that are bound to its centre. The other has no outer waters. The continuum has no hydrogen bonds, and hydrates small or highly charged ions too weakly, so without outer waters a reaction that neutralises charge is often too favourable by many powers of ten.", "structures": "The learned potential OrbMol-v2, with a cheap continuum and corrections from DFT, searched the number of bound waters, the donors, the protons' places, the shape and the conformation. The lowest forms were then relaxed in B3LYP-D4 by PySCF, in C-PCM water with SMD's radii, with def2-SVP on H to F, def2-TZVP on heavier atoms (less the main groups' f functions), and diffuse functions on N, chalcogens and halogens. They were ranked by their free energy in ωB97M-V, the main method, less 8 kJ/mol for each bound water, which is our estimate of its gain from outer waters. The lowest was given outer waters, as were any close second and any likely form with one or two more bound waters, which may last only among outer ones. The lowest of those was then taken, by that method and the potential's vibrations, or by DFT's own where those were in doubt. It's used in every method. The model with no outer waters uses the form from which that cluster was begun, which needn't be its own lowest. Except under its clusters, a species is described below as it is with no outer waters.", "outer_waters": "The learned potential searched about 250 arrangements of the outer waters on that form, and B3LYP-D4 relaxed the whole of the likeliest cluster in which the solute keeps its protons and ligands. Its vibrations are from one-sided differences of DFT's forces, less the potential's estimate of their anharmonic error. A solute X has the chemical potential of X(H₂O)₁₂, less that of (H₂O)₁₂ at a twelfth of the liquid's concentration. One minimum so stands for the liquid's many arrangements. Bound waters may come off as it relaxes, which leaves more than 12 outer ones, and those further ones are subtracted at water's own chemical potential. The solute's conformation isn't searched again among the waters, so it may keep an inner hydrogen bond that they would really open. A free ligand, or an ion with only water's ligands, usually has the mean of two or three independent searches. Any CCSD(T) value with outer waters is ωB97M-V's, plus what CCSD(T) changes in the reaction without them, in which each proton is for this counted as H₃O⁺ less H₂O. There is none if a species has another form among the waters.", "free_energies": "All methods share the terms for nuclear motion: a rigid rotor with B3LYP-D4's unscaled harmonic vibrations, from differences of its forces, with Grimme's free-rotor entropy for modes under about 100 cm⁻¹. Small imaginary wavenumbers, which waters' nearly free turns often give, count as real. The terms include the spin's multiplicity and the symmetry number, which for a complex and its clusters is that of its donors on the nearest ideal polyhedron, halved if it's chiral and its ligand isn't. A linear complex has the whole molecule's, if that is larger. Other forms, conformers and orbital degeneracy aren't counted. Solutes are at 1 mol/L, and water is the pure liquid.", "energies": "Final energies are single points by PySCF, in the def2-TZVPD basis with density fitting, in SMD's continuum of water at 25 °C, with SMD18's radii for Br and I and at least 2 Å for each metal. Elements past Kr have def2's scalar-relativistic core potentials, and there is no other relativity, no spin–orbit coupling and no counterpoise correction. The second continuum is C-PCM, with 1.2 times the van der Waals radii (1.32 Å for H, and at least 2.4 Å for metals) and no surface tensions. The values in a vacuum are on the same structures. There most ions with two or more negative charges don't bind their last electrons, which only the basis holds in. CCSD(T) is a composite estimate of its basis limit in a vacuum, with ωB97M-V's solvation energy added: Hartree–Fock in quadruple zeta, MP2's correlation extrapolated from triple and quadruple zeta (both by PySCF), and Psi4's DLPNO-CCSD(T) less its local MP2 in triple zeta, with its normal cut-offs, but for a tight one on pairs and looser ones on triples. The bases are jun-cc-pV(n+d)Z for H, B to F and Al to Cl, cc-pwCVnZ for the d block, and aug-cc-pwCVnZ less its highest diffuse shell for the heavier p block, with core potentials from Cu on. The d block's outer cores and the heavier p block's d shells are correlated, and other cores are frozen. On 14 small reactions of ours, the local approximation was 0.014 eV (0.6% of their mean size) from canonical CCSD(T) on average, and at most 0.04 eV (3%), and bound every complex a little too weakly.", "water": "With outer waters, a water molecule's chemical potential is the step from (H₂O)₁₂ to (H₂O)₁₃, by the means of about 16 searches of each. Without them, it's that of one molecule in the continuum, at 55.34 mol/L.", "protons": "With outer waters, the proton's chemical potential is calculated, as the step from (H₂O)₁₂ to H⁺(H₂O)₁₂. Without them it isn't calculated: its hydration free energy is −1112.5 kJ/mol, which Tissandier and colleagues derived from measurements (as given by Kelly, Cramer and Truhlar, J. Phys. Chem. B 111, 408).", "properties": "Charges, spins and Wiberg's bond orders are of ωB97M-V's orbitals in SMD, in intrinsic atomic orbitals that are built on the free atoms' Hartree–Fock orbitals. The frontier levels are that calculation's too, where the lowest empty one is often a diffuse state, and the dipole is about the centre of mass.", "tests": "Of 464 species that were searched again with twice the starts, 13 came out over 14 kJ/mol lower with outer waters, which is 2.5 powers of ten in a constant, and 13 as much higher. The largest fall was 25 kJ/mol. Of 925 searches of outer waters on ions that had several, 1 ended over 25 kJ/mol above their middle one, or the lower of two. Such a stray is left out, but wouldn't be noticed in a complex with a ligand, which nearly always has only one. In 189 reactions with no outer waters, ωB97M-V/def2-QZVPPD was 2.9 kJ/mol from the main method on average (4.2% of their free energies' mean size). In 189 reactions with no outer waters, ωB97M-V by Psi4 was 0.9 kJ/mol from the main method on average (1.3% of their free energies' mean size).", "runs": "The runs below include those on rival forms, whose warnings needn't apply to the forms that are used."}, "results": [{"model": "with 12 outer waters", "equation": "[Ge(C₂H₃O₂)(C₂H₄O₂)(OH)₃] ⇌ [Ge(C₂H₃O₂)₂(OH)₃]⁻ + H⁺", "known_error": "Against 183 pKa values of complexes and oxoacids that were measured, or follow from measured constants, ωB97M-V's values with 12 outer waters were 1.6 powers of ten off on average (26% of their mean size), with a mean error of −0.3. The other methods' average misses were: PBE0-D3(BJ) 2.2, r²SCAN-D4 2.6, CCSD(T) 2.1 (on 81). Between like-charged cases that differ only in the ion or the ligand, the 1548 changes were off by 55% of their measured mean size, and 90% of the 1221 of a power of ten or more had the right sign. Within one oxidation state, the 563 changes were off by 80% of their measured mean size, and 85% of the 362 of a power of ten or more had the right sign. The check of ωB97M-V, whose marks were 2 powers of ten, 50% and 85%, was missed. For the 50 with this case's charges, the mean error was −1.0, with a standard deviation of 2.2. For the 2 with this ion, the mean error was −1.4. Too few have this ligand to give an error for those.", "scatter": "Independent searches of one solute's outer waters scatter by about 6 kJ/mol, which here is a standard deviation of about 1.4 in the value.", "pKa": {"ωB97M-V": 0.6, "PBE0-D3(BJ)": 0.5, "r²SCAN-D4": -0.3, "CCSD(T)": 0.6}, "agreement": "The 4 methods differ in sign, and span 0.9. They share the structures and the model of the water, whose errors aren't in that spread."}, {"model": "with no outer waters", "equation": "[Ge(C₂H₃O₂)(C₂H₄O₂)(OH)₃] ⇌ [Ge(C₂H₃O₂)₂(OH)₃]⁻ + H⁺", "known_error": "Against 184 pKa values of complexes and oxoacids that were measured, or follow from measured constants, ωB97M-V's values with no outer waters were 3.7 powers of ten off on average (61% of their mean size), with a mean error of −1.6. The other methods' average misses were: PBE0-D3(BJ) 3.7, r²SCAN-D4 3.6, LC-ωPBE-D3(BJ) 3.8, CCSD(T) 4.3 (on 98). Between like-charged cases that differ only in the ion or the ligand, the 1583 changes were off by 91% of their measured mean size, and 87% of the 1256 of a power of ten or more had the right sign. Within one oxidation state, the 564 changes were off by 118% of their measured mean size, and 85% of the 363 of a power of ten or more had the right sign. The check of ωB97M-V, whose marks were 2 powers of ten, 50% and 85%, was missed. For the 51 with this case's charges, the mean error was −1.4, with a standard deviation of 3.9. For the 2 with this ion, the mean error was +3.6. Too few have this ligand to give an error for those.", "pKa": {"ωB97M-V": 0.1, "PBE0-D3(BJ)": 3.3, "r²SCAN-D4": 1.9, "LC-ωPBE-D3(BJ)": 2.9, "CCSD(T)": 1.6}, "agreement": "The 5 methods agree in sign, and span 3.2. They share the structures and the model of the water, whose errors aren't in that spread.", "in_another_continuum": {"ωB97M-V in C-PCM": 1.4}}], "free_energy's_parts_kJ_per_mol": {"ωB97M-V energy in a vacuum": 1364.3, "ωB97M-V SMD solvation": -207.1, "the protons' cited hydration": -1112.5, "B3LYP-D4 nuclear motion, with spin and symmetry": -44.3, "total with no outer waters": 0.4, "ωB97M-V change to the model with outer waters": 3.2, "total with 12 outer waters": 3.6}, "species": [{"species": "[Ge(C₂H₃O₂)(C₂H₄O₂)(OH)₃]", "spin": "singlet", "coordination_number": 5, "shape": "trigonal bipyramidal", "opposite_each_other": ["carboxyl O of C₂H₃O₂ and carboxyl O of C₂H₄O₂"], "bonds_to_the_centre": [{"donor": "carboxyl O of C₂H₃O₂", "B3LYP-D4_lengths_Å": [1.89], "ωB97M-V_bond_orders": [0.54]}, {"donor": "carboxyl O of C₂H₄O₂", "B3LYP-D4_lengths_Å": [2.146], "ωB97M-V_bond_orders": [0.31]}, {"donor": "OH", "B3LYP-D4_lengths_Å": [1.776, 1.779, 1.792], "ωB97M-V_bond_orders": [0.77, 0.77, 0.72]}], "ωB97M-V_charges_e": {"Ge": 1.74, "C₂H₃O₂": -0.52, "C₂H₄O₂": 0.12, "OH, on average": -0.45}, "the_ligands'_movable_protons_are_on": {"carboxyl O": 1}, "most_positive_proton": {"on": "O", "ωB97M-V_charge_e": 0.415, "B3LYP-D4_bond_length_Å": 0.971}, "ωB97M-V_levels_eV": {"highest filled": -10.673, "lowest empty": 0.649}, "ωB97M-V_dipole_D": 7.13, "ωB97M-V_SMD_solvation_energy_kJ_per_mol": -66.3, "CCSD_T1_diagnostic": 0.0146, "B3LYP-D4_zero_point_energy_kJ_per_mol": 407.2, "symmetry_number": 3, "searched": {"relaxations by the learned potential": 220, "constitutions ranked by DFT": 18, "forms that DFT began to relax": 9}, "other_forms": [{"form": "[Ge(C₂H₃O₂)₂(OH)₂]", "spin": "singlet", "shape": "octahedral", "donors": {"carboxyl O of C₂H₃O₂": 4, "OH": 2}, "free_energy_above_it_with_no_outer_waters_kJ_per_mol": {"ωB97M-V": 4.8, "PBE0-D3(BJ)": 12.9, "r²SCAN-D4": 8.7, "LC-ωPBE-D3(BJ)": 7.5}}, {"form": "[Ge(C₂H₃O₂)₂(OH)₂(H₂O)₂]", "spin": "singlet", "shape": "octahedral", "donors": {"carboxyl O of C₂H₃O₂": 2, "OH": 2, "H₂O": 2}, "free_energy_above_it_with_no_outer_waters_kJ_per_mol": {"ωB97M-V": 28.8, "PBE0-D3(BJ)": 30.9, "r²SCAN-D4": 21.3, "LC-ωPBE-D3(BJ)": 33.1}}], "B3LYP-D4_harmonic_wavenumbers_cm⁻¹": "8i 24 41 56 77 89 92 129 153 182 216 241 252 265 275 293 304 315 385 491 557 600 604 640 652 681 688 697 708 938 941 944 950 966 1027 1029 1046 1047 1177 1320 1343 1376 1387 1395 1411 1422 1430 1488 1645 1649 2836 3049 3050 3132 3139 3174 3186 3300 3782 3784", "B3LYP-D4_atoms_Å": "Ge 0.000 0.000 0.000; O -0.031 -1.702 0.821; C -0.153 -1.998 2.094; C -0.064 -3.468 2.390; O -0.329 -1.150 2.976; H -0.191 -3.658 3.462; H -0.836 -4.002 1.816; H 0.914 -3.845 2.053; O 0.058 1.877 -1.039; C -0.104 3.055 -0.650; C 0.010 4.199 -1.598; O -0.407 3.347 0.581; H -0.989 4.369 -2.034; H 0.316 5.112 -1.071; H 0.705 3.954 -2.410; O -0.572 0.959 1.402; O 1.743 -0.116 -0.335; O -1.166 -0.516 -1.236; H -0.544 0.380 2.209; H -0.505 2.484 1.114; H 2.059 0.656 -0.832; H -1.319 0.187 -1.888", "forms_compared_with_outer_waters": {"about": "Each is from its own search, and as DFT left it. Their free energies are by ωB97M-V and the learned potential's vibrations, and are unsure by about 10 kJ/mol. ", "forms": [{"form": "[Ge(C₂H₃O₂)(C₂H₄O₂)(OH)₃]", "spin": "singlet", "shape": "trigonal bipyramidal", "donors": {"carboxyl O of C₂H₃O₂": 1, "carboxyl O of C₂H₄O₂": 1, "OH": 3}, "the_ligands'_movable_protons_are_on": {"carboxyl O": 1}, "free_energy_kJ_per_mol": 0}, {"form": "[Ge(C₂H₃O₂)(C₂H₄O₂)(OH)₃(H₂O)]", "spin": "singlet", "shape": "octahedral", "donors": {"carboxyl O of C₂H₃O₂": 1, "carboxyl O of C₂H₄O₂": 1, "OH": 3, "H₂O": 1}, "the_ligands'_movable_protons_are_on": {"carboxyl O": 1}, "free_energy_kJ_per_mol": 12}]}, "its_clusters_with_outer_waters": [{"hydrogen_bonds_given_to_the_outer_waters": 2, "hydrogen_bonds_taken_from_them": 4, "ωB97M-V_charge_on_them_e": -0.03, "B3LYP-D4_bonds_to_the_centre_Å": {"carboxyl O of C₂H₃O₂": [1.906], "carboxyl O of C₂H₄O₂": [2.084], "OH": [1.77, 1.779, 1.803]}, "ωB97M-V_chemical_potential_less_that_with_no_outer_waters_kJ_per_mol": 2.6}], "the_first_cluster's_B3LYP-D4_atoms_Å": "Ge 0.000 0.000 0.000; O 0.017 -1.454 1.233; C -0.628 -1.568 2.365; C -0.239 -2.773 3.175; O -1.484 -0.758 2.748; H -0.862 -2.860 4.073; H -0.335 -3.678 2.556; H 0.821 -2.683 3.460; O 0.003 1.538 -1.407; C -0.608 2.625 -1.475; C -0.225 3.647 -2.488; O -1.572 2.936 -0.659; H -1.070 4.304 -2.724; H 0.584 4.255 -2.048; H 0.166 3.156 -3.387; O -1.577 0.685 0.544; O 1.510 0.658 0.648; O 0.042 -1.147 -1.360; H -1.774 0.310 1.446; H -1.727 2.162 -0.023; H 2.013 1.232 -0.003; H 0.016 -0.728 -2.266; O -3.186 -3.453 1.006; H -2.819 -3.187 0.132; H -2.446 -3.881 1.462; O -2.414 1.194 -3.595; H -2.850 0.738 -2.829; H -3.041 1.116 -4.330; O 3.041 2.024 -1.058; H 3.881 1.527 -0.945; H 2.726 1.741 -1.950; O 4.036 -1.123 -2.990; H 4.481 -1.682 -3.645; H 3.462 -1.729 -2.445; O 2.482 -2.556 -1.310; H 2.873 -2.184 -0.482; H 1.597 -2.133 -1.359; O -3.484 -0.086 -1.439; H -2.932 0.241 -0.699; H -3.188 -1.017 -1.542; O 5.183 0.215 -0.888; H 4.948 -0.279 -1.711; H 6.140 0.360 -0.922; O 2.398 1.023 -3.563; H 1.495 0.652 -3.683; H 2.994 0.243 -3.482; O -2.275 -2.607 -1.469; H -1.380 -2.190 -1.450; H -2.265 -3.231 -2.210; O 3.559 -1.231 0.896; H 2.812 -0.591 0.931; H 4.247 -0.751 0.386; O -0.098 -0.148 -3.841; H -0.184 -0.830 -4.524; H -0.959 0.354 -3.838; O 2.956 3.146 -5.208; H 3.185 3.866 -4.603; H 2.773 2.375 -4.619"}, {"species": "[Ge(C₂H₃O₂)₂(OH)₃]⁻", "spin": "singlet", "coordination_number": 5, "shape": "trigonal bipyramidal", "opposite_each_other": ["carboxyl O of C₂H₃O₂ and carboxyl O of C₂H₃O₂"], "bonds_to_the_centre": [{"donor": "carboxyl O of C₂H₃O₂", "B3LYP-D4_lengths_Å": [1.918, 2.029], "ωB97M-V_bond_orders": [0.49, 0.41]}, {"donor": "OH", "B3LYP-D4_lengths_Å": [1.785, 1.798, 1.798], "ωB97M-V_bond_orders": [0.77, 0.73, 0.73]}], "ωB97M-V_charges_e": {"Ge": 1.71, "C₂H₃O₂, on average": -0.61, "OH, on average": -0.5}, "most_positive_proton": {"on": "O", "ωB97M-V_charge_e": 0.406, "B3LYP-D4_bond_length_Å": 0.97}, "ωB97M-V_levels_eV": {"highest filled": -10.193, "lowest empty": 0.767}, "ωB97M-V_dipole_D": 7.09, "ωB97M-V_SMD_solvation_energy_kJ_per_mol": -273.4, "CCSD_T1_diagnostic": 0.015, "B3LYP-D4_zero_point_energy_kJ_per_mol": 376.6, "symmetry_number": 6, "searched": {"relaxations by the learned potential": 220, "constitutions ranked by DFT": 12, "forms that DFT began to relax": 8}, "B3LYP-D4_harmonic_wavenumbers_cm⁻¹": "34 47 50 70 76 87 102 153 166 186 194 242 256 272 277 290 320 326 364 512 543 611 616 627 670 671 687 693 716 936 937 950 961 1023 1025 1047 1048 1202 1318 1335 1384 1405 1412 1413 1424 1424 1606 1662 3046 3047 3128 3128 3166 3167 3326 3786 3793", "B3LYP-D4_atoms_Å": "Ge 0.000 0.000 0.000; O 2.134 0.653 2.490; C 1.939 -0.557 2.268; C 2.623 -1.626 3.083; O 1.150 -1.000 1.340; H 3.216 -2.269 2.413; H 3.273 -1.186 3.848; H 1.863 -2.264 3.559; O -1.211 0.757 -1.280; C -0.884 1.544 -2.276; C -2.064 1.985 -3.107; O 0.271 1.895 -2.522; H -1.746 2.652 -3.917; H -2.563 1.098 -3.529; H -2.796 2.497 -2.464; O -1.433 -0.791 0.743; O 0.514 1.605 0.589; O 0.880 -0.894 -1.288; H 1.564 -1.453 -0.886; H 1.150 1.466 1.335; H -1.151 -1.331 1.498", "forms_compared_with_outer_waters": {"about": "Each is from its own search, and as DFT left it. Their free energies are by ωB97M-V and the learned potential's vibrations, and are unsure by about 10 kJ/mol. ", "forms": [{"form": "[Ge(C₂H₃O₂)₂(OH)₃]⁻", "spin": "singlet", "shape": "trigonal bipyramidal", "donors": {"carboxyl O of C₂H₃O₂": 2, "OH": 3}, "free_energy_kJ_per_mol": 0}, {"form": "[Ge(C₂H₃O₂)₂(OH)₃(H₂O)]⁻", "spin": "singlet", "shape": "octahedral", "donors": {"carboxyl O of C₂H₃O₂": 2, "OH": 3, "H₂O": 1}, "free_energy_kJ_per_mol": 21}]}, "its_clusters_with_outer_waters": [{"hydrogen_bonds_given_to_the_outer_waters": 2, "hydrogen_bonds_taken_from_them": 7, "ωB97M-V_charge_on_them_e": -0.25, "B3LYP-D4_bonds_to_the_centre_Å": {"carboxyl O of C₂H₃O₂": [1.935, 1.984], "OH": [1.786, 1.795, 1.801]}, "ωB97M-V_chemical_potential_less_that_with_no_outer_waters_kJ_per_mol": -1.3}], "the_first_cluster's_B3LYP-D4_atoms_Å": "Ge 0.000 0.000 0.000; O 1.907 0.911 2.532; C 1.790 -0.317 2.371; C 2.437 -1.305 3.306; O 1.119 -0.853 1.398; H 3.104 -1.966 2.732; H 3.002 -0.793 4.093; H 1.657 -1.939 3.755; O -1.174 0.756 -1.340; C -0.960 1.107 -2.567; C -2.199 1.543 -3.306; O 0.156 1.083 -3.113; H -1.956 1.917 -4.308; H -2.881 0.683 -3.386; H -2.719 2.319 -2.726; O -1.492 -0.362 0.928; O 0.739 1.621 0.260; O 0.600 -1.222 -1.157; H 0.871 -2.064 -0.703; H 1.227 1.586 1.126; H -1.341 -0.771 1.823; O -1.518 -2.254 -2.641; H -2.240 -2.061 -1.997; H -0.734 -1.832 -2.221; O -1.240 3.573 0.112; H -0.495 2.930 0.179; H -1.040 4.257 0.768; O -3.258 1.776 0.913; H -2.656 1.001 0.997; H -2.652 2.491 0.614; O -0.885 -4.747 -1.833; H -0.889 -5.414 -2.534; H -1.131 -3.882 -2.263; O 2.531 1.944 -1.893; H 2.101 1.940 -1.014; H 1.802 1.601 -2.449; O 1.085 -3.699 -0.126; H 0.515 -4.177 -0.768; H 0.576 -3.753 0.713; O -3.323 -1.741 -0.567; H -4.003 -1.051 -0.744; H -2.664 -1.271 0.001; O -1.260 -1.570 3.327; H -2.141 -1.639 3.723; H -1.064 -2.472 2.969; O -4.886 0.541 -0.927; H -5.782 0.542 -0.557; H -4.344 1.070 -0.287; O -0.676 -3.907 2.066; H -1.450 -4.089 1.465; H -0.572 -4.707 2.603; O -2.670 -4.334 0.279; H -3.032 -3.462 0.007; H -2.112 -4.609 -0.482; O 0.548 1.883 -5.721; H 0.393 1.599 -4.789; H 1.511 1.898 -5.815"}], "run_times": ["a search by a learned potential (OrbMol-v2, with a cheap continuum), with single points and forces by B3LYP-D4 in C-PCM water in PySCF, 2 runs (24 to 25 atoms): 368 to 421 s each on 16 vCPUs (AMD EPYC).", "relaxation of the likeliest forms by B3LYP-D4 in C-PCM water, in PySCF, 2 runs (24 to 25 atoms): 686 to 898 s each on 8 vCPUs (AMD EPYC).", "a search by a learned potential (OrbMol-v2, with a cheap continuum), with single points by B3LYP-D4 in C-PCM water in PySCF (3 atoms): 18 s on 8 vCPUs (AMD EPYC).", "relaxation of the likeliest forms by B3LYP-D4 in C-PCM water, in PySCF (3 atoms): 17 s on 4 vCPUs (AMD EPYC).", "vibrations by B3LYP-D4 in C-PCM water, in PySCF (3 atoms): 5 s on 4 vCPUs (AMD EPYC).", "def2-TZVPD single points in PySCF, in four functionals in SMD water, and in ωB97M-V also in C-PCM and a vacuum, 8 runs (3 to 22 atoms): 11 to 1,175 s each on 4 vCPUs (AMD EPYC, Intel Xeon).", "def2-TZVPD single points in PySCF, in four functionals in SMD water, and in ωB97M-V also in C-PCM and a vacuum (25 atoms): 616 s on 8 vCPUs (Intel Xeon).", "vibrations by B3LYP-D4 in C-PCM water, in PySCF, 4 runs (19 to 25 atoms): 492 to 746 s each on 16 vCPUs (AMD EPYC, Intel Xeon).", "a search for forms with more bound waters by a learned potential (OrbMol-v2, with a cheap continuum), with single points by B3LYP-D4 in C-PCM water in PySCF, 2 runs (24 to 25 atoms): 80 to 85 s each on 8 vCPUs (AMD EPYC).", "a search of outer waters by a learned potential (OrbMol-v2, with a cheap continuum), 4 runs (57 to 61 atoms): 1,213 to 1,657 s each on 32 vCPUs (AMD EPYC).", "relaxation with outer waters by B3LYP-D4 in C-PCM water, in PySCF, 3 runs (57 to 60 atoms): 1,317 to 1,838 s each on 16 vCPUs (AMD EPYC).", "def2-TZVPD single points in PySCF, in three functionals in SMD water, 4 runs (57 to 61 atoms): 992 to 1,909 s each on 32 vCPUs (AMD EPYC, Intel Xeon).", "relaxation with outer waters by B3LYP-D4 in C-PCM water, in PySCF (61 atoms): 910 s on 32 vCPUs (AMD EPYC).", "vibrations with outer waters by B3LYP-D4 in C-PCM water, in PySCF, 6 runs (57 to 58 atoms): 1,672 to 2,568 s each on 32 vCPUs (AMD EPYC, Intel Xeon)."]}